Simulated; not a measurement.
{"formula": "Cs3LiIrO4", "space_group": "C2/c", "property": "Bader charges", "method": {"name": "r²SCAN, with Bader's analysis of the density", "program": "our DFT code", "known_error": "In our tests on over 100 crystals, our DFT code's and VASP's mean charges of an element differed by 0.01 e in the median, and by about 0.3 e at most, in perchlorates, where our DFT code's match a calculation with all the electrons."}, "notes": ["A Bader charge is not an oxidation state: in a salt it's usually smaller, and in an alloy it also counts how the atoms share the space.", "Our own script averages the atoms' charges, and gives any maximum of the density on a bond between two like atoms of a non-metal or metalloid to those atoms.", "The values leave out spin–orbit coupling.", "The remaining notes are on the crystal's structure and ground state.", "With spin–orbit coupling a gap in r²SCAN is usually too narrow, so it needn't be nearer the real one than the gap without.", "The magnetic orders were compared without spin–orbit coupling, which is strong on Ir, and can change which is lowest.", "r²SCAN can choose the wrong magnetic order, or give one to a crystal that really has none."], "caution": "The crystal's structure or ground state is in some doubt; see the notes after the results.", "structure": {"cell": {"a": 11.192, "b": 10.685, "c": 6.44, "beta": 106.14}, "sites": [["Cs", "4e", 0, 0.094, 0.25], ["Cs", "8f", 0.1567, 0.4114, 0.4736], ["Li", "4e", 0, 0.7681, 0.25], ["Ir", "4c", 0.25, 0.25, 0], ["O", "8f", 0.0943, 0.3185, 0.0141], ["O", "8f", 0.1579, 0.1451, 0.7683]], "relaxed_in": "r²SCAN", "starting_structure": "a calculated one from the Open Quantum Materials Database"}, "values": {"mean_charges_e": {"Cs": 0.83, "Li": 0.89, "Ir": 1.36, "O": -1.18}, "mean_basin_volumes_Å3": {"Cs": 32.4, "Li": 3.0, "Ir": 19.6, "O": 16.3}}, "ground_state": {"method": "r²SCAN", "program": "our DFT code", "energy_above_hull_meV_per_atom": 0, "magnetic_order": "antiferromagnetic"}, "notes_on_the_results": {"notes": ["The remaining notes are on the crystal's structure and ground state.", "Without a U, the gap in r²SCAN of a compound with moments on an open d shell can be several times too narrow."]}, "run_times": {"this_property": ["Our DFT code, r²SCAN single point with Bader charges (18 atoms, 120 k-points, spin-polarised): 51 s on 16 vCPUs (Intel Xeon)."]}}